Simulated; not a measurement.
{"material": "amorphous SrTiO₃ on 4H-SiC", "family": "amorphous insulators on GaN and silicon carbide", "design": {"channel": "4H-SiC", "host": "Sr", "guest": "Ti", "share": 0.5, "nitrogen": 0}, "what": "one periodic stack of amorphous SrTiO₃ and 4H-SiC(0001), with two interfaces", "formula": "Sr19Ti19C120H24O69Si120", "method": "Quenched from the melt with the learned potential PET-MAD, and partly relaxed in r²SCAN with the channel's inner planes held. The barriers use this stack's line-up, HSE06 edges for the channel, and dielectric-dependent PBE0 edges for the vibrating glass. The channel is two mirrored halves, whose backs are capped with hydrogen and face each other across a gap.", "check_against_measurements": {"summary": "Barriers for holes were compared with 18 photoemission values from three groups, mostly of simple oxides on GaN. A change of insulator within one group's values was 0.63 eV off, against 1.03 eV for predicting no change, but among the metal oxides alone it was hardly better than predicting no change. Barriers for electrons failed the same check (1.6 eV off, no better than no change), and oxynitrides, the interface's own dipole and the other properties are unchecked.", "properties": {"barrier for holes": {"bar": "missed, with an error in a change of 0.63 eV, where 0.5 was allowed and predicting no change gives 1.03", "least_change_taken_as_resolved": "0.65 eV"}}, "failed": {"barrier for electrons": "an error in a change of 1.63 eV, against a bar of 0.50 and 1.60 for predicting no change"}}, "known_limit": "Against 12 measured cases on GaN and SiC, ten of this method's conduction edges were within about 0.8 eV, as often high as low. MgO's was about 3 eV too low, and that of an oxide of Al and Ti 1.5 eV too high. So a change in the barrier for electrons between insulators was no better than predicting none.", "caveats": ["By our own rule, a cell is partly crystallised if its cations' strongest Bragg peak is over half a perfect crystal's. Glassy ones have 0.15 to 0.4 of it, and some lie between.", "The hybrid's gaps of these glasses can miss those of real films by about 2 eV either way. Silica's is 9.9 eV against a measured 8.9 (Afanas'ev and Stesmans, 2000), and MgO's barriers on GaN are 2.3 eV for holes and 0.1 for electrons, against a measured 1.2 and 2.8 (Supardan and colleagues, 2019)."], "quench_ps": 13.8, "partly_crystallised": false, "strongest_bragg_peak_of_the_cations": 0.195, "barriers_ev": {"electrons": 0.424, "holes": 2.186}, "r2scan_gap_at_one_k_point_ev": 0.891, "largest_force_left_ev_angstrom": 0.088, "structure_from_learned_potential": {"lattice_angstrom": [[9.228, 5.328, 0.0], [-9.228, 5.328, 0.0], [0.0, 0.0, 46.443]], "sites_fractional": [["Si", 0.0014, 0.4969, 0.5877], ["Si", 0.1612, 0.8221, 0.5913], ["Si", 0.0073, 0.0048, 0.5928], ["Si", 0.1629, 0.3377, 0.5909], ["Si", 0.3374, 0.6705, 0.589], ["Si", 0.3381, 0.1685, 0.5917], ["Si", 0.4924, 0.4936, 0.5907], ["Si", 0.6707, 0.8363, 0.594], ["Si", 0.5036, 0.0082, 0.5915], ["Si", 0.6694, 0.3387, 0.5882], ["Si", 0.8337, 0.669, 0.5819], ["Si", 0.8342, 0.1661, 0.5892], ["C", 0.1679, 0.6644, 0.5754], ["C", 0.3297, 0.9968, 0.5782], ["C", 0.1712, 0.1715, 0.5783], ["C", 0.3316, 0.5007, 0.5762], ["C", 0.5067, 0.8397, 0.5778], ["C", 0.4999, 0.3324, 0.5758], ["C", 0.6636, 0.6658, 0.578], ["C", 0.8365, 0.9985, 0.5779], ["C", 0.6693, 0.1708, 0.576], ["C", 0.8364, 0.5036, 0.575], ["C", 0.0017, 0.8359, 0.5767], ["C", 0.9984, 0.3308, 0.5748], ["Si", 0.1676, 0.6666, 0.5355], ["Si", 0.3327, 0.9993, 0.5368], ["Si", 0.1676, 0.1679, 0.5369], ["Si", 0.3322, 0.4993, 0.536], ["Si", 0.502, 0.8354, 0.5367], ["Si", 0.4987, 0.3322, 0.5357], ["Si", 0.665, 0.6669, 0.5357], ["Si", 0.8337, 0.9996, 0.5368], ["Si", 0.6666, 0.1667, 0.5358], ["Si", 0.8338, 0.5, 0.5344], ["Si", 0.0013, 0.835, 0.5354], ["Si", 0.0002, 0.3326, 0.5352], ["C", 0.1667, 0.5, 0.5224], ["C", 0.3333, 0.8333, 0.5224], ["C", 0.1667, 1.0, 0.5224], ["C", 0.3333, 0.3333, 0.5224], ["C", 0.5, 0.6667, 0.5224], ["C", 0.5, 0.1667, 0.5224], ["C", 0.6667, 0.5, 0.5224], ["C", 0.8333, 0.8333, 0.5224], ["C", 0.6667, 1.0, 0.5224], ["C", 0.8333, 0.3333, 0.5224], ["C", 0.0, 0.6667, 0.5224], ["C", 0.0, 0.1667, 0.5224], ["Si", 0.1667, 0.5, 0.4816], ["Si", 0.3333, 0.8333, 0.4816], ["Si", 0.1667, 1.0, 0.4816], ["Si", 0.3333, 0.3333, 0.4816], ["Si", 0.5, 0.6667, 0.4816], ["Si", 0.5, 0.1667, 0.4816], ["Si", 0.6667, 0.5, 0.4816], ["Si", 0.8333, 0.8333, 0.4816], ["Si", 0.6667, 1.0, 0.4816], ["Si", 0.8333, 0.3333, 0.4816], ["Si", 0.0, 0.6667, 0.4816], ["Si", 0.0, 0.1667, 0.4816], ["C", 0.1667, 0.6667, 0.4681], ["C", 0.3333, 0.0, 0.4681], ["C", 0.1667, 0.1667, 0.4681], ["C", 0.3333, 0.5, 0.4681], ["C", 0.5, 0.8333, 0.4681], ["C", 0.5, 0.3333, 0.4681], ["C", 0.6667, 0.6667, 0.4681], ["C", 0.8333, 0.0, 0.4681], ["C", 0.6667, 0.1667, 0.4681], ["C", 0.8333, 0.5, 0.4681], ["C", 0.0, 0.8333, 0.4681], ["C", 0.0, 0.3333, 0.4681], ["Si", 0.1667, 0.6667, 0.4274], ["Si", 0.3333, 0.0, 0.4274], ["Si", 0.1667, 0.1667, 0.4274], ["Si", 0.3333, 0.5, 0.4274], ["Si", 0.5, 0.8333, 0.4274], ["Si", 0.5, 0.3333, 0.4274], ["Si", 0.6667, 0.6667, 0.4274], ["Si", 0.8333, 0.0, 0.4274], ["Si", 0.6667, 0.1667, 0.4274], ["Si", 0.8333, 0.5, 0.4274], ["Si", 0.0, 0.8333, 0.4274], ["Si", 0.0, 0.3333, 0.4274], ["C", 1.0, 0.5, 0.414], ["C", 0.1667, 0.8333, 0.414], ["C", 0.0, 0.0, 0.414], ["C", 0.1667, 0.3333, 0.414], ["C", 0.3333, 0.6667, 0.414], ["C", 0.3333, 0.1667, 0.414], ["C", 0.5, 0.5, 0.414], ["C", 0.6667, 0.8333, 0.414], ["C", 0.5, 1.0, 0.414], ["C", 0.6667, 0.3333, 0.414], ["C", 0.8333, 0.6667, 0.414], ["C", 0.8333, 0.1667, 0.414], ["Si", 1.0, 0.5, 0.3732], ["Si", 0.1667, 0.8333, 0.3732], ["Si", 0.0, 0.0, 0.3732], ["Si", 0.1667, 0.3333, 0.3732], ["Si", 0.3333, 0.6667, 0.3732], ["Si", 0.3333, 0.1667, 0.3732], ["Si", 0.5, 0.5, 0.3732], ["Si", 0.6667, 0.8333, 0.3732], ["Si", 0.5, 1.0, 0.3732], ["Si", 0.6667, 0.3333, 0.3732], ["Si", 0.8333, 0.6667, 0.3732], ["Si", 0.8333, 0.1667, 0.3732], ["C", 0.1667, 0.6667, 0.3596], ["C", 0.3333, 0.0, 0.3596], ["C", 0.1667, 0.1667, 0.3596], ["C", 0.3333, 0.5, 0.3596], ["C", 0.5, 0.8333, 0.3596], ["C", 0.5, 0.3333, 0.3596], ["C", 0.6667, 0.6667, 0.3596], ["C", 0.8333, 0.0, 0.3596], ["C", 0.6667, 0.1667, 0.3596], ["C", 0.8333, 0.5, 0.3596], ["C", 0.0, 0.8333, 0.3596], ["C", 0.0, 0.3333, 0.3596], ["H", 0.1667, 0.6667, 0.3366], ["H", 0.3333, 0.0, 0.3366], ["H", 0.1667, 0.1667, 0.3366], ["H", 0.3333, 0.5, 0.3366], ["H", 0.5, 0.8333, 0.3366], ["H", 0.5, 0.3333, 0.3366], ["H", 0.6667, 0.6667, 0.3366], ["H", 0.8333, 0.0, 0.3366], ["H", 0.6667, 0.1667, 0.3366], ["H", 0.8333, 0.5, 0.3366], ["H", 0.0, 0.8333, 0.3366], ["H", 0.0, 0.3333, 0.3366], ["Si", 0.0027, 0.5044, 0.0004], ["Si", 0.1675, 0.8392, 0.0002], ["Si", 0.0005, 0.0034, 0.9999], ["Si", 0.1629, 0.3367, 0.9988], ["Si", 0.3325, 0.6705, 0.9986], ["Si", 0.3313, 0.1718, 0.9977], ["Si", 0.506, 0.5055, 0.9985], ["Si", 0.6667, 0.8363, 0.9973], ["Si", 0.4994, 0.0025, 0.9968], ["Si", 0.6651, 0.3345, 0.0082], ["Si", 0.8349, 0.6772, 0.999], ["Si", 0.8367, 0.1724, 0.0003], ["C", 0.1669, 0.6715, 0.0135], ["C", 0.3348, 0.005, 0.0122], ["C", 0.1662, 0.171, 0.013], ["C", 0.3352, 0.5032, 0.012], ["C", 0.4996, 0.8369, 0.0121], ["C", 0.4991, 0.3359, 0.0138], ["C", 0.6687, 0.6715, 0.0132], ["C", 0.8335, 0.0037, 0.0129], ["C", 0.6662, 0.1673, 0.0134], ["C", 0.8332, 0.5051, 0.0124], ["C", 0.0012, 0.8367, 0.014], ["C", 0.9995, 0.3383, 0.0144], ["Si", 0.1675, 0.6677, 0.0541], ["Si", 0.3333, 0.0004, 0.0533], ["Si", 0.1664, 0.1673, 0.0536], ["Si", 0.334, 0.5011, 0.0532], ["Si", 0.4996, 0.8336, 0.053], ["Si", 0.4986, 0.3335, 0.0548], ["Si", 0.6669, 0.6683, 0.0536], ["Si", 0.8335, 0.0004, 0.0536], ["Si", 0.6661, 0.1652, 0.0547], ["Si", 0.834, 0.5018, 0.0547], ["Si", 0.0002, 0.8342, 0.0542], ["Si", 0.0006, 0.334, 0.0544], ["C", 0.1667, 0.5, 0.0677], ["C", 0.3333, 0.8333, 0.0677], ["C", 0.1667, 1.0, 0.0677], ["C", 0.3333, 0.3333, 0.0677], ["C", 0.5, 0.6667, 0.0677], ["C", 0.5, 0.1667, 0.0677], ["C", 0.6667, 0.5, 0.0677], ["C", 0.8333, 0.8333, 0.0677], ["C", 0.6667, 1.0, 0.0677], ["C", 0.8333, 0.3333, 0.0677], ["C", 0.0, 0.6667, 0.0677], ["C", 0.0, 0.1667, 0.0677], ["Si", 0.1667, 0.5, 0.1084], ["Si", 0.3333, 0.8333, 0.1084], ["Si", 0.1667, 1.0, 0.1084], ["Si", 0.3333, 0.3333, 0.1084], ["Si", 0.5, 0.6667, 0.1084], ["Si", 0.5, 0.1667, 0.1084], ["Si", 0.6667, 0.5, 0.1084], ["Si", 0.8333, 0.8333, 0.1084], ["Si", 0.6667, 1.0, 0.1084], ["Si", 0.8333, 0.3333, 0.1084], ["Si", 0.0, 0.6667, 0.1084], ["Si", 0.0, 0.1667, 0.1084], ["C", 0.1667, 0.6667, 0.122], ["C", 0.3333, 0.0, 0.122], ["C", 0.1667, 0.1667, 0.122], ["C", 0.3333, 0.5, 0.122], ["C", 0.5, 0.8333, 0.122], ["C", 0.5, 0.3333, 0.122], ["C", 0.6667, 0.6667, 0.122], ["C", 0.8333, 0.0, 0.122], ["C", 0.6667, 0.1667, 0.122], ["C", 0.8333, 0.5, 0.122], ["C", 0.0, 0.8333, 0.122], ["C", 0.0, 0.3333, 0.122], ["Si", 0.1667, 0.6667, 0.1627], ["Si", 0.3333, 0.0, 0.1627], ["Si", 0.1667, 0.1667, 0.1627], ["Si", 0.3333, 0.5, 0.1627], ["Si", 0.5, 0.8333, 0.1627], ["Si", 0.5, 0.3333, 0.1627], ["Si", 0.6667, 0.6667, 0.1627], ["Si", 0.8333, 0.0, 0.1627], ["Si", 0.6667, 0.1667, 0.1627], ["Si", 0.8333, 0.5, 0.1627], ["Si", 0.0, 0.8333, 0.1627], ["Si", 0.0, 0.3333, 0.1627], ["C", 1.0, 0.5, 0.1761], ["C", 0.1667, 0.8333, 0.1761], ["C", 0.0, 0.0, 0.1761], ["C", 0.1667, 0.3333, 0.1761], ["C", 0.3333, 0.6667, 0.1761], ["C", 0.3333, 0.1667, 0.1761], ["C", 0.5, 0.5, 0.1761], ["C", 0.6667, 0.8333, 0.1761], ["C", 0.5, 1.0, 0.1761], ["C", 0.6667, 0.3333, 0.1761], ["C", 0.8333, 0.6667, 0.1761], ["C", 0.8333, 0.1667, 0.1761], ["Si", 1.0, 0.5, 0.2169], ["Si", 0.1667, 0.8333, 0.2169], ["Si", 0.0, 0.0, 0.2169], ["Si", 0.1667, 0.3333, 0.2169], ["Si", 0.3333, 0.6667, 0.2169], ["Si", 0.3333, 0.1667, 0.2169], ["Si", 0.5, 0.5, 0.2169], ["Si", 0.6667, 0.8333, 0.2169], ["Si", 0.5, 1.0, 0.2169], ["Si", 0.6667, 0.3333, 0.2169], ["Si", 0.8333, 0.6667, 0.2169], ["Si", 0.8333, 0.1667, 0.2169], ["C", 0.1667, 0.6667, 0.2304], ["C", 0.3333, 0.0, 0.2304], ["C", 0.1667, 0.1667, 0.2304], ["C", 0.3333, 0.5, 0.2304], ["C", 0.5, 0.8333, 0.2304], ["C", 0.5, 0.3333, 0.2304], ["C", 0.6667, 0.6667, 0.2304], ["C", 0.8333, 0.0, 0.2304], ["C", 0.6667, 0.1667, 0.2304], ["C", 0.8333, 0.5, 0.2304], ["C", 0.0, 0.8333, 0.2304], ["C", 0.0, 0.3333, 0.2304], ["H", 0.1667, 0.6667, 0.2535], ["H", 0.3333, 0.0, 0.2535], ["H", 0.1667, 0.1667, 0.2535], ["H", 0.3333, 0.5, 0.2535], ["H", 0.5, 0.8333, 0.2535], ["H", 0.5, 0.3333, 0.2535], ["H", 0.6667, 0.6667, 0.2535], ["H", 0.8333, 0.0, 0.2535], ["H", 0.6667, 0.1667, 0.2535], ["H", 0.8333, 0.5, 0.2535], ["H", 0.0, 0.8333, 0.2535], ["H", 0.0, 0.3333, 0.2535], ["O", 0.8451, 0.9994, 0.8783], ["O", 0.2678, 0.8605, 0.8503], ["Ti", 0.9572, 0.3194, 0.6486], ["O", 0.4327, 0.5, 0.8412], ["Ti", 0.2515, 0.6248, 0.6584], ["O", 0.9818, 0.807, 0.6857], ["Ti", 0.8308, 0.262, 0.7055], ["O", 0.6687, 0.8073, 0.6989], ["O", 0.3866, 0.938, 0.7949], ["O", 0.0744, 0.9788, 0.9102], ["O", 0.9974, 0.2129, 0.916], ["Ti", 0.404, 0.8925, 0.7598], ["O", 0.0128, 0.6943, 0.9197], ["O", 0.307, 0.7946, 0.9105], ["Ti", 0.9306, 0.9519, 0.7873], ["Ti", 0.3678, 0.8114, 0.8726], ["O", 0.1276, 0.7822, 0.6249], ["Ti", 0.2411, 0.4434, 0.8457], ["O", 0.4745, 0.4798, 0.6245], ["Sr", 0.2671, 0.3017, 0.6628], ["O", 0.4706, 0.0988, 0.6783], ["O", 0.5323, 0.2395, 0.8379], ["Sr", 0.2161, 0.9472, 0.6622], ["O", 0.6696, 0.2808, 0.7175], ["O", 0.9307, 0.6857, 0.7749], ["O", 0.3624, 0.1798, 0.6277], ["Sr", 0.72, 0.0268, 0.8395], ["O", 0.4667, 0.3165, 0.746], ["O", 0.7779, 0.2993, 0.8569], ["Sr", 0.6906, 0.0001, 0.9292], ["O", 0.7339, 0.0675, 0.7152], ["Sr", 0.4946, 0.5801, 0.791], ["Ti", 0.4746, 0.1946, 0.7138], ["Sr", 0.1544, 0.6953, 0.8084], ["O", 0.1449, 0.2529, 0.8612], ["O", 0.0044, 0.5109, 0.9652], ["Sr", 0.2798, 0.0664, 0.8223], ["O", 0.9794, 0.2271, 0.6802], ["Ti", 0.1674, 0.6695, 0.9378], ["Ti", 0.7295, 0.3759, 0.8227], ["O", 0.524, 0.789, 0.8566], ["Ti", 0.0095, 0.8469, 0.9416], ["O", 0.259, 0.1573, 0.7086], ["O", 0.8837, 0.938, 0.7451], ["Sr", 0.0058, 0.3086, 0.7786], ["O", 0.0019, 0.9839, 0.9651], ["O", 0.534, 0.8179, 0.7542], ["Ti", 0.543, 0.2414, 0.6497], ["Sr", 0.9101, 0.5924, 0.6571], ["Sr", 0.2053, 0.5559, 0.721], ["O", 0.403, 0.026, 0.7343], ["O", 0.2324, 0.5926, 0.8628], ["Sr", 0.5852, 0.6133, 0.6647], ["O", 0.3379, 0.1884, 0.9638], ["O", 0.1384, 0.345, 0.6258], ["O", 0.6693, 0.8369, 0.9632], ["Ti", 0.0227, 0.1058, 0.8902], ["O", 0.2347, 0.3813, 0.7486], ["O", 0.5611, 0.5916, 0.9002], ["Sr", 0.5617, 0.9379, 0.6668], ["O", 0.1276, 0.5076, 0.9186], ["O", 0.6778, 0.831, 0.6291], ["O", 0.5105, 0.0167, 0.9623], ["O", 0.7757, 0.302, 0.7937], ["Ti", 0.5805, 0.6496, 0.8645], ["O", 0.8372, 0.1888, 0.9654], ["Sr", 0.3606, 0.0533, 0.9281], ["O", 0.0302, 0.0046, 0.6271], ["O", 0.1621, 0.8395, 0.9634], ["O", 0.8507, 0.6915, 0.9637], ["Ti", 0.7059, 0.8996, 0.7323], ["Sr", 0.8943, 0.9653, 0.6693], ["O", 0.5165, 0.042, 0.6257], ["O", 0.9826, 0.4766, 0.6219], ["O", 0.9461, 0.3879, 0.7321], ["Sr", 0.977, 0.5246, 0.8799], ["O", 0.5282, 0.3592, 0.6754], ["Sr", 0.0775, 0.8612, 0.7357], ["O", 0.3053, 0.7825, 0.6791], ["Ti", 0.5924, 0.2118, 0.8737], ["O", 0.9006, 0.0858, 0.8015], ["O", 0.5302, 0.0207, 0.8807], ["O", 0.1408, 0.3405, 0.9646], ["Ti", 0.965, 0.339, 0.9396], ["O", 0.5225, 0.499, 0.9643], ["O", 0.3104, 0.6684, 0.9634], ["O", 0.9068, 0.5594, 0.8294], ["Ti", 0.8418, 0.6836, 0.8116], ["O", 0.7493, 0.7859, 0.7935], ["O", 0.679, 0.365, 0.6228], ["Ti", 0.2677, 0.2343, 0.7455], ["O", 0.8283, 0.3453, 0.9186], ["O", 0.069, 0.507, 0.6727], ["Sr", 0.3383, 0.4689, 0.9324], ["O", 0.5268, 0.2781, 0.9007], ["O", 0.6689, 0.493, 0.8014], ["Sr", 0.753, 0.4513, 0.7558], ["O", 0.1527, 0.0875, 0.7709], ["O", 0.8399, 0.1661, 0.6244], ["O", 0.0111, 0.8834, 0.8148], ["O", 0.3451, 0.6825, 0.6237], ["O", 0.345, 0.5473, 0.6776], ["O", 0.7453, 0.6834, 0.848], ["Sr", 0.691, 0.4938, 0.9304], ["O", 0.2271, 0.7386, 0.7541], ["O", 0.7887, 0.3056, 0.6679], ["O", 0.2017, 0.473, 0.8092]]}, "structure_after_r2scan": {"lattice_angstrom": [[9.228, 5.328, 0.0], [-9.228, 5.328, 0.0], [0.0, 0.0, 46.443]], "sites_fractional": [["Si", 0.0019, 0.4947, 0.5882], ["Si", 0.1581, 0.8192, 0.5912], ["Si", 0.0066, 0.0035, 0.5933], ["Si", 0.1626, 0.3361, 0.591], ["Si", 0.3372, 0.6688, 0.5896], ["Si", 0.337, 0.1637, 0.5914], ["Si", 0.4905, 0.4894, 0.5908], ["Si", 0.6707, 0.8318, 0.5938], ["Si", 0.5027, 0.0041, 0.5907], ["Si", 0.6672, 0.3355, 0.5888], ["Si", 0.8333, 0.6678, 0.5818], ["Si", 0.832, 0.1624, 0.5887], ["C", 0.1677, 0.6625, 0.5758], ["C", 0.3286, 0.9931, 0.578], ["C", 0.1709, 0.1698, 0.5787], ["C", 0.3311, 0.4995, 0.5765], ["C", 0.5061, 0.8367, 0.578], ["C", 0.499, 0.3295, 0.576], ["C", 0.6621, 0.662, 0.5779], ["C", 0.8357, 0.9959, 0.5779], ["C", 0.668, 0.1687, 0.576], ["C", 0.8357, 0.5012, 0.5759], ["C", 0.0006, 0.8354, 0.5765], ["C", 0.9974, 0.3284, 0.575], ["Si", 0.1676, 0.666, 0.5357], ["Si", 0.3323, 0.9984, 0.5367], ["Si", 0.1675, 0.1678, 0.537], ["Si", 0.332, 0.4991, 0.5361], ["Si", 0.5019, 0.8348, 0.5367], ["Si", 0.4986, 0.3316, 0.5358], ["Si", 0.665, 0.6661, 0.5357], ["Si", 0.8337, 0.999, 0.5368], ["Si", 0.6664, 0.1666, 0.5357], ["Si", 0.8337, 0.4996, 0.5347], ["Si", 0.0008, 0.835, 0.5353], ["Si", 0.0003, 0.3324, 0.5353], ["C", 0.1667, 0.5, 0.5224], ["C", 0.3333, 0.8333, 0.5224], ["C", 0.1667, 1.0, 0.5224], ["C", 0.3333, 0.3333, 0.5224], ["C", 0.5, 0.6667, 0.5224], ["C", 0.5, 0.1667, 0.5224], ["C", 0.6667, 0.5, 0.5224], ["C", 0.8333, 0.8333, 0.5224], ["C", 0.6667, 1.0, 0.5224], ["C", 0.8333, 0.3333, 0.5224], ["C", 0.0, 0.6667, 0.5224], ["C", 0.0, 0.1667, 0.5224], ["Si", 0.1667, 0.5, 0.4816], ["Si", 0.3333, 0.8333, 0.4816], ["Si", 0.1667, 1.0, 0.4816], ["Si", 0.3333, 0.3333, 0.4816], ["Si", 0.5, 0.6667, 0.4816], ["Si", 0.5, 0.1667, 0.4816], ["Si", 0.6667, 0.5, 0.4816], ["Si", 0.8333, 0.8333, 0.4816], ["Si", 0.6667, 1.0, 0.4816], ["Si", 0.8333, 0.3333, 0.4816], ["Si", 0.0, 0.6667, 0.4816], ["Si", 0.0, 0.1667, 0.4816], ["C", 0.1667, 0.6667, 0.4681], ["C", 0.3333, 0.0, 0.4681], ["C", 0.1667, 0.1667, 0.4681], ["C", 0.3333, 0.5, 0.4681], ["C", 0.5, 0.8333, 0.4681], ["C", 0.5, 0.3333, 0.4681], ["C", 0.6667, 0.6667, 0.4681], ["C", 0.8333, 0.0, 0.4681], ["C", 0.6667, 0.1667, 0.4681], ["C", 0.8333, 0.5, 0.4681], ["C", 0.0, 0.8333, 0.4681], ["C", 0.0, 0.3333, 0.4681], ["Si", 0.1667, 0.6667, 0.4274], ["Si", 0.3333, 0.0, 0.4274], ["Si", 0.1667, 0.1667, 0.4274], ["Si", 0.3333, 0.5, 0.4274], ["Si", 0.5, 0.8333, 0.4274], ["Si", 0.5, 0.3333, 0.4274], ["Si", 0.6667, 0.6667, 0.4274], ["Si", 0.8333, 0.0, 0.4274], ["Si", 0.6667, 0.1667, 0.4274], ["Si", 0.8333, 0.5, 0.4274], ["Si", 0.0, 0.8333, 0.4274], ["Si", 0.0, 0.3333, 0.4274], ["C", 1.0, 0.5, 0.414], ["C", 0.1667, 0.8333, 0.414], ["C", 0.0, 0.0, 0.414], ["C", 0.1667, 0.3333, 0.414], ["C", 0.3333, 0.6667, 0.414], ["C", 0.3333, 0.1667, 0.414], ["C", 0.5, 0.5, 0.414], ["C", 0.6667, 0.8333, 0.414], ["C", 0.5, 1.0, 0.414], ["C", 0.6667, 0.3333, 0.414], ["C", 0.8333, 0.6667, 0.414], ["C", 0.8333, 0.1667, 0.414], ["Si", 1.0, 0.5, 0.3732], ["Si", 0.1667, 0.8333, 0.3732], ["Si", 0.0, 0.0, 0.3732], ["Si", 0.1667, 0.3333, 0.3732], ["Si", 0.3333, 0.6667, 0.3732], ["Si", 0.3333, 0.1667, 0.3732], ["Si", 0.5, 0.5, 0.3732], ["Si", 0.6667, 0.8333, 0.3732], ["Si", 0.5, 1.0, 0.3732], ["Si", 0.6667, 0.3333, 0.3732], ["Si", 0.8333, 0.6667, 0.3732], ["Si", 0.8333, 0.1667, 0.3732], ["C", 0.1667, 0.6667, 0.3596], ["C", 0.3333, 0.0, 0.3596], ["C", 0.1667, 0.1667, 0.3596], ["C", 0.3333, 0.5, 0.3596], ["C", 0.5, 0.8333, 0.3596], ["C", 0.5, 0.3333, 0.3596], ["C", 0.6667, 0.6667, 0.3596], ["C", 0.8333, 0.0, 0.3596], ["C", 0.6667, 0.1667, 0.3596], ["C", 0.8333, 0.5, 0.3596], ["C", 0.0, 0.8333, 0.3596], ["C", 0.0, 0.3333, 0.3596], ["H", 0.1667, 0.6667, 0.3366], ["H", 0.3333, 0.0, 0.3366], ["H", 0.1667, 0.1667, 0.3366], ["H", 0.3333, 0.5, 0.3366], ["H", 0.5, 0.8333, 0.3366], ["H", 0.5, 0.3333, 0.3366], ["H", 0.6667, 0.6667, 0.3366], ["H", 0.8333, 0.0, 0.3366], ["H", 0.6667, 0.1667, 0.3366], ["H", 0.8333, 0.5, 0.3366], ["H", 0.0, 0.8333, 0.3366], ["H", 0.0, 0.3333, 0.3366], ["Si", 0.0011, 0.5008, 0.0009], ["Si", 0.166, 0.8357, 0.0006], ["Si", 0.9995, 0.9999, 0.0001], ["Si", 0.1621, 0.3335, 0.999], ["Si", 0.331, 0.6681, 0.999], ["Si", 0.3317, 0.169, 0.9981], ["Si", 0.505, 0.5027, 0.9991], ["Si", 0.6649, 0.8333, 0.9978], ["Si", 0.4987, 0.0001, 0.9975], ["Si", 0.664, 0.3318, 0.0083], ["Si", 0.8324, 0.673, 0.9997], ["Si", 0.8354, 0.1692, 0.001], ["C", 0.1656, 0.6687, 0.0137], ["C", 0.3334, 0.0019, 0.0124], ["C", 0.1656, 0.1682, 0.0129], ["C", 0.3341, 0.501, 0.0121], ["C", 0.4984, 0.8343, 0.0124], ["C", 0.4982, 0.3333, 0.0141], ["C", 0.6673, 0.6692, 0.0135], ["C", 0.8326, 0.0007, 0.013], ["C", 0.6652, 0.1651, 0.0137], ["C", 0.8323, 0.5024, 0.0127], ["C", 1.0, 0.8337, 0.0142], ["C", 0.999, 0.3355, 0.0147], ["Si", 0.1672, 0.6672, 0.0541], ["Si", 0.333, 0.9997, 0.0534], ["Si", 0.1662, 0.1666, 0.0535], ["Si", 0.3338, 0.5006, 0.0532], ["Si", 0.4992, 0.833, 0.0531], ["Si", 0.4987, 0.333, 0.0549], ["Si", 0.6667, 0.6679, 0.0538], ["Si", 0.8335, 0.9999, 0.0537], ["Si", 0.6658, 0.1651, 0.0549], ["Si", 0.8335, 0.501, 0.0548], ["Si", 0.9999, 0.8337, 0.0543], ["Si", 0.0006, 0.3335, 0.0545], ["C", 0.1667, 0.5, 0.0677], ["C", 0.3333, 0.8333, 0.0677], ["C", 0.1667, 1.0, 0.0677], ["C", 0.3333, 0.3333, 0.0677], ["C", 0.5, 0.6667, 0.0677], ["C", 0.5, 0.1667, 0.0677], ["C", 0.6667, 0.5, 0.0677], ["C", 0.8333, 0.8333, 0.0677], ["C", 0.6667, 1.0, 0.0677], ["C", 0.8333, 0.3333, 0.0677], ["C", 0.0, 0.6667, 0.0677], ["C", 0.0, 0.1667, 0.0677], ["Si", 0.1667, 0.5, 0.1084], ["Si", 0.3333, 0.8333, 0.1084], ["Si", 0.1667, 1.0, 0.1084], ["Si", 0.3333, 0.3333, 0.1084], ["Si", 0.5, 0.6667, 0.1084], ["Si", 0.5, 0.1667, 0.1084], ["Si", 0.6667, 0.5, 0.1084], ["Si", 0.8333, 0.8333, 0.1084], ["Si", 0.6667, 1.0, 0.1084], ["Si", 0.8333, 0.3333, 0.1084], ["Si", 0.0, 0.6667, 0.1084], ["Si", 0.0, 0.1667, 0.1084], ["C", 0.1667, 0.6667, 0.122], ["C", 0.3333, 0.0, 0.122], ["C", 0.1667, 0.1667, 0.122], ["C", 0.3333, 0.5, 0.122], ["C", 0.5, 0.8333, 0.122], ["C", 0.5, 0.3333, 0.122], ["C", 0.6667, 0.6667, 0.122], ["C", 0.8333, 0.0, 0.122], ["C", 0.6667, 0.1667, 0.122], ["C", 0.8333, 0.5, 0.122], ["C", 0.0, 0.8333, 0.122], ["C", 0.0, 0.3333, 0.122], ["Si", 0.1667, 0.6667, 0.1627], ["Si", 0.3333, 0.0, 0.1627], ["Si", 0.1667, 0.1667, 0.1627], ["Si", 0.3333, 0.5, 0.1627], ["Si", 0.5, 0.8333, 0.1627], ["Si", 0.5, 0.3333, 0.1627], ["Si", 0.6667, 0.6667, 0.1627], ["Si", 0.8333, 0.0, 0.1627], ["Si", 0.6667, 0.1667, 0.1627], ["Si", 0.8333, 0.5, 0.1627], ["Si", 0.0, 0.8333, 0.1627], ["Si", 0.0, 0.3333, 0.1627], ["C", 1.0, 0.5, 0.1761], ["C", 0.1667, 0.8333, 0.1761], ["C", 0.0, 0.0, 0.1761], ["C", 0.1667, 0.3333, 0.1761], ["C", 0.3333, 0.6667, 0.1761], ["C", 0.3333, 0.1667, 0.1761], ["C", 0.5, 0.5, 0.1761], ["C", 0.6667, 0.8333, 0.1761], ["C", 0.5, 1.0, 0.1761], ["C", 0.6667, 0.3333, 0.1761], ["C", 0.8333, 0.6667, 0.1761], ["C", 0.8333, 0.1667, 0.1761], ["Si", 1.0, 0.5, 0.2169], ["Si", 0.1667, 0.8333, 0.2169], ["Si", 0.0, 0.0, 0.2169], ["Si", 0.1667, 0.3333, 0.2169], ["Si", 0.3333, 0.6667, 0.2169], ["Si", 0.3333, 0.1667, 0.2169], ["Si", 0.5, 0.5, 0.2169], ["Si", 0.6667, 0.8333, 0.2169], ["Si", 0.5, 1.0, 0.2169], ["Si", 0.6667, 0.3333, 0.2169], ["Si", 0.8333, 0.6667, 0.2169], ["Si", 0.8333, 0.1667, 0.2169], ["C", 0.1667, 0.6667, 0.2304], ["C", 0.3333, 0.0, 0.2304], ["C", 0.1667, 0.1667, 0.2304], ["C", 0.3333, 0.5, 0.2304], ["C", 0.5, 0.8333, 0.2304], ["C", 0.5, 0.3333, 0.2304], ["C", 0.6667, 0.6667, 0.2304], ["C", 0.8333, 0.0, 0.2304], ["C", 0.6667, 0.1667, 0.2304], ["C", 0.8333, 0.5, 0.2304], ["C", 0.0, 0.8333, 0.2304], ["C", 0.0, 0.3333, 0.2304], ["H", 0.1667, 0.6667, 0.2535], ["H", 0.3333, 0.0, 0.2535], ["H", 0.1667, 0.1667, 0.2535], ["H", 0.3333, 0.5, 0.2535], ["H", 0.5, 0.8333, 0.2535], ["H", 0.5, 0.3333, 0.2535], ["H", 0.6667, 0.6667, 0.2535], ["H", 0.8333, 0.0, 0.2535], ["H", 0.6667, 0.1667, 0.2535], ["H", 0.8333, 0.5, 0.2535], ["H", 0.0, 0.8333, 0.2535], ["H", 0.0, 0.3333, 0.2535], ["O", 0.8339, 0.9788, 0.8798], ["O", 0.2571, 0.8328, 0.8495], ["Ti", 0.9502, 0.3026, 0.6487], ["O", 0.4227, 0.4757, 0.8415], ["Ti", 0.234, 0.5871, 0.6569], ["O", 0.965, 0.7772, 0.6858], ["Ti", 0.8162, 0.226, 0.7043], ["O", 0.6515, 0.7614, 0.6991], ["O", 0.3682, 0.9064, 0.7924], ["O", 0.0687, 0.9661, 0.9105], ["O", 0.9838, 0.1917, 0.9173], ["Ti", 0.3832, 0.8589, 0.7572], ["O", 0.0073, 0.6815, 0.9205], ["O", 0.2995, 0.777, 0.9101], ["Ti", 0.9117, 0.9146, 0.7871], ["Ti", 0.3599, 0.7892, 0.8726], ["O", 0.1164, 0.7769, 0.6244], ["Ti", 0.2307, 0.4187, 0.8461], ["O", 0.4689, 0.468, 0.6246], ["Sr", 0.2452, 0.2613, 0.6604], ["O", 0.4619, 0.0626, 0.6774], ["O", 0.5186, 0.2078, 0.8374], ["Sr", 0.2045, 0.9177, 0.6644], ["O", 0.6503, 0.2297, 0.7186], ["O", 0.9117, 0.643, 0.7738], ["O", 0.3597, 0.1636, 0.6274], ["Sr", 0.7111, 0.0058, 0.8407], ["O", 0.4502, 0.2767, 0.7448], ["O", 0.7656, 0.2772, 0.8586], ["Sr", 0.6889, 0.9959, 0.9298], ["O", 0.7247, 0.0278, 0.7101], ["Sr", 0.4785, 0.5388, 0.7904], ["Ti", 0.4602, 0.1619, 0.7117], ["Sr", 0.1457, 0.6613, 0.808], ["O", 0.1312, 0.2335, 0.8623], ["O", 0.002, 0.504, 0.9657], ["Sr", 0.2677, 0.0318, 0.8202], ["O", 0.9726, 0.2044, 0.679], ["Ti", 0.158, 0.6569, 0.9384], ["Ti", 0.7181, 0.3429, 0.8229], ["O", 0.5181, 0.7663, 0.8574], ["Ti", 0.0016, 0.835, 0.9422], ["O", 0.2359, 0.1216, 0.7066], ["O", 0.867, 0.9085, 0.7452], ["Sr", 0.9962, 0.2683, 0.7787], ["O", 0.9999, 0.9759, 0.9653], ["O", 0.525, 0.7992, 0.753], ["Ti", 0.5353, 0.208, 0.6487], ["Sr", 0.8981, 0.5705, 0.6562], ["Sr", 0.187, 0.5149, 0.7202], ["O", 0.3679, 0.9849, 0.7318], ["O", 0.2246, 0.5685, 0.8632], ["Sr", 0.5677, 0.5665, 0.6672], ["O", 0.3412, 0.1827, 0.9641], ["O", 0.1391, 0.3447, 0.6262], ["O", 0.6654, 0.8314, 0.9636], ["Ti", 0.0123, 0.088, 0.8911], ["O", 0.2242, 0.347, 0.7489], ["O", 0.5585, 0.5729, 0.9], ["Sr", 0.5374, 0.891, 0.6631], ["O", 0.1223, 0.4946, 0.9192], ["O", 0.6781, 0.8202, 0.6289], ["O", 0.5099, 0.0128, 0.9629], ["O", 0.7664, 0.263, 0.7954], ["Ti", 0.5744, 0.6257, 0.8641], ["O", 0.8347, 0.1829, 0.9662], ["Sr", 0.3531, 0.0377, 0.9292], ["O", 0.0297, 0.0072, 0.6278], ["O", 0.1573, 0.8309, 0.9638], ["O", 0.8456, 0.682, 0.9642], ["Ti", 0.6911, 0.8667, 0.7307], ["Sr", 0.8778, 0.9383, 0.6689], ["O", 0.5173, 0.0339, 0.6254], ["O", 0.99, 0.4738, 0.6227], ["O", 0.9285, 0.3434, 0.7325], ["Sr", 0.9695, 0.509, 0.8804], ["O", 0.5084, 0.3144, 0.6775], ["Sr", 0.0576, 0.8226, 0.7357], ["O", 0.2862, 0.7414, 0.6788], ["Ti", 0.5781, 0.1874, 0.8737], ["O", 0.8883, 0.0486, 0.8035], ["O", 0.5202, 0.9976, 0.8811], ["O", 0.141, 0.3369, 0.9648], ["Ti", 0.9644, 0.3285, 0.9402], ["O", 0.5214, 0.4948, 0.965], ["O", 0.3069, 0.6638, 0.9638], ["O", 0.8966, 0.5278, 0.8289], ["Ti", 0.8293, 0.6469, 0.8103], ["O", 0.7332, 0.7482, 0.7929], ["O", 0.6732, 0.354, 0.624], ["Ti", 0.2516, 0.1968, 0.7436], ["O", 0.8264, 0.3372, 0.92], ["O", 0.0517, 0.4805, 0.674], ["Sr", 0.3433, 0.4782, 0.9336], ["O", 0.5201, 0.2574, 0.9013], ["O", 0.6547, 0.455, 0.8012], ["Sr", 0.7368, 0.4034, 0.7562], ["O", 0.1393, 0.0557, 0.77], ["O", 0.8331, 0.1576, 0.6238], ["O", 0.9984, 0.8452, 0.813], ["O", 0.3456, 0.6803, 0.6246], ["O", 0.3252, 0.5087, 0.6768], ["O", 0.7359, 0.6499, 0.8474], ["Sr", 0.6839, 0.4738, 0.9319], ["O", 0.2106, 0.6975, 0.7537], ["O", 0.7775, 0.2831, 0.6681], ["O", 0.1884, 0.4417, 0.8093]]}, "definitions": "The barrier for holes is the channel's valence edge less the insulator's, and that for electrons is the insulator's conduction edge less the channel's. By our own rule, the glass's valence edge passes over one filled level for every 20 anions, which in oxides usually puts it 0.2 to 0.7 eV under the highest, and with nitrogen can put it further. Its conduction edge passes over up to as many empty levels that are spread over fewer than ten atoms.", "run_times": ["r²SCAN and HSE06 on the channel's crystal (8 atoms): 8 s on 16 vCPUs (Intel Xeon).", "melt, quench and vibrations of the glass with PET-MAD, 6 runs (105 atoms): 3,037 to 3,179 s each on 4 vCPUs (AMD EPYC).", "r²SCAN relaxation of the glass in the DFT code, 6 runs (105 atoms): 158 to 1,038 s each on 16 vCPUs (AMD EPYC, Intel Xeon).", "levels of the glass in the DFT code, once with HSE06 and twice with dielectric-dependent PBE0, 6 runs (105 atoms): 430 to 1,844 s each on 16 vCPUs (AMD EPYC, Intel Xeon).", "melt and quench of the insulator on the channel with PET-MAD, 10 runs (275 atoms): 987 to 1,497 s each on 16 vCPUs (AMD EPYC).", "r²SCAN relaxation of the stack in the DFT code, 10 runs (371 atoms): 227 to 561 s each on 16 vCPUs (AMD EPYC, Intel Xeon)."]}